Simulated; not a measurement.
{"material": "amorphous SiO₂/largely crystalline HfO₂ with an oxide layer of 75% La and 25% B", "family": "dipole layers between amorphous silica and largely crystalline hafnia", "design": {"dopant": "B", "codopant": "La", "share": 75}, "added_cations_1e14_per_cm2": {"B": 1.81, "La": 5.44}, "method": "Learned potentials made this structure. NEP89 quenched the two films, and PET-MAD relaxed them, and then, with every mass set to 25 u, melted the middle of the stack at 5000 K, held it at 3200 K for 4.5 ps, cooled it to 1400 K in 9 ps and then to 100 K, and relaxed it. r²SCAN at 500 eV (PAW, Γ point, dipole correction) then relaxed it for up to 12 steps, towards 0.12 eV/Å. Atoms tagged 0 stayed where the potentials put them, and those tagged 2 moved as one body. The undoped stacks' and crystalline oxides' values were calculated beforehand in the DFT code, with the same PAW files. A threshold shift is the vacuum step of a blank, which is the same stack with a layer of HfO₂, less this stack's.", "check_against_measurements": "This method missed its check: for six elements, differences between mean shifts were 0.32 V off, where 0.25 was allowed and predicting no change gives 0.44. That supports a large change's direction, and not its size. The other quantities are unchecked.", "limits": "There is no silicon channel, gate metal or fixed charge, and the layer was put at the interface by hand. The potentials have no explicit long-range electrostatics. PET-MAD's energies favour large dipoles more than r²SCAN's do, so it probably exaggerates differences between layers. The slab's free faces can set its gap. The melt's height is fixed by an assumed volume for each oxide, which the added thickness mostly repeats.", "note": "This is one small glass. Its step scatters from glass to glass by 0.6 to 1.2 V, depending on the layer, so only the mean of many is a prediction. A state's shares are as the DFT code divides it among the atoms, and another division would give other shares.", "zero_of_the_shifts": "The blank only adds HfO₂ to HfO₂, which should shift nothing, yet its vacuum step lies 0.26 ± 0.05 V from that of the stack with no layer, for an unknown cause. So the zero of these shifts is unsure by about that much, and those from the blank were mostly more negative than the measured ones.", "threshold_shift_of_all_cells_V": {"mean": -0.609, "standard_error": 0.068, "cells": 127, "mean_from_the_stack_with_no_layer": -0.345}, "r2SCAN": {"vacuum_step_hafnia_less_silica_eV": -0.804, "slab_gap_eV": 4.098, "highest_filled_state_shares": {"O": 0.94, "Si": 0.01, "Hf": 0.03, "B": 0.0, "La": 0.02}, "lowest_empty_state_shares": {"O": 0.41, "Si": 0.0, "Hf": 0.43, "B": 0.0, "La": 0.16}, "threshold_shift_V": -0.78, "largest_force_left_eV_per_angstrom": 0.087, "dopants": {"B": {"effective_coordination_number": 3.0, "oxygen_bond_angstrom": 1.369, "share_of_its_oxygens_on_Si": 0.67, "share_of_its_oxygens_on_Hf": 0.33}, "La": {"effective_coordination_number": 5.77, "oxygen_bond_angstrom": 2.437, "share_of_its_oxygens_on_Si": 0.17, "share_of_its_oxygens_on_Hf": 0.87}}, "Si_O_Si_bridges": 43, "oxygens_on_one_Si": 10, "O_O_bonds": 0}, "structure_from_the_learned_potentials": {"cell_angstrom": [10.5, 10.5, 29.0], "elements": "O O Si O O O O Si O O O Si O O O Si O Si Si O O O O O O O Si O Si Si O O O Si O O Si O Si O Si O O O O Si O O Si O Si O O O O Si O O Si O O Si Si O O Si Si O Si Si O O O Hf O Hf O Hf Hf Hf Hf Hf O O O O O Hf O O O O O O O Hf O Hf O Hf O Hf O O Hf O Hf O Hf O O O Hf O O O O Hf O O O O O Hf O Hf Hf O O O Hf O Hf O O O O Hf O Hf O O O O O O O O B O La O O La La O O O La O La B La O", "tags": "01110110011110011111010011011001010100000110011000001100011110110000110111122212122222121112121122212221112212111122212212121121121111112222212111111111111111111111", "positions_angstrom": [[8.967, 6.445, 8.153], [3.382, 1.896, 13.544], [1.69, 4.338, 11.901], [4.98, 6.971, 9.615], [9.405, 0.626, 8.04], [1.059, 5.869, 11.862], [9.004, 4.52, 10.102], [9.169, 3.607, 6.285], [5.308, 5.463, 5.326], [6.759, 4.87, 11.035], [8.153, 0.334, 13.141], [4.245, 8.725, 13.779], [7.472, 4.338, 20.178], [7.286, 8.563, 7.917], [1.901, 3.538, 7.566], [1.757, 9.723, 10.908], [8.649, 0.218, 10.533], [2.055, 4.342, 8.972], [9.726, 10.348, 9.42], [2.944, 9.561, 9.79], [4.008, 9.13, 7.406], [3.656, 4.695, 9.106], [6.119, 5.39, 7.758], [0.86, 5.498, 8.827], [5.836, 6.993, 12.006], [3.316, 9.93, 14.441], [3.455, 10.267, 8.402], [6.585, 2.719, 9.585], [4.506, 7.381, 11.15], [6.698, 5.622, 6.207], [3.082, 10.198, 5.244], [1.996, 0.065, 12.265], [2.336, 0.606, 7.578], [2.376, 0.638, 13.749], [7.866, 4.524, 5.859], [0.666, 0.085, 10.077], [9.377, 0.523, 6.413], [7.292, 7.122, 5.851], [1.704, 3.716, 5.964], [3.676, 7.601, 5.111], [1.979, 0.696, 5.983], [4.133, 8.691, 12.139], [8.178, 6.355, 12.749], [3.804, 6.419, 7.29], [4.608, 0.813, 8.924], [4.199, 2.916, 12.542], [6.258, 0.671, 11.158], [8.884, 2.026, 5.96], [8.414, 7.812, 8.828], [9.402, 3.874, 7.87], [4.685, 5.792, 8.482], [0.396, 0.261, 5.835], [1.639, 3.67, 10.398], [10.498, 2.82, 17.516], [2.661, 4.949, 5.401], [9.754, 5.168, 8.775], [0.123, 4.007, 5.602], [8.122, 2.568, 11.658], [7.785, 0.936, 11.7], [3.214, 4.224, 12.432], [7.801, 7.355, 10.272], [7.172, 8.71, 6.283], [7.653, 3.624, 10.492], [4.272, 2.322, 11.011], [8.358, 9.813, 5.914], [4.127, 9.036, 5.79], [3.829, 6.07, 5.708], [2.122, 2.226, 5.407], [7.254, 6.369, 11.443], [5.419, 1.619, 10.116], [5.762, 9.239, 5.617], [9.669, 8.767, 9.072], [1.589, 4.194, 15.176], [0.169, 4.82, 16.701], [5.559, 0.162, 18.381], [3.811, 9.462, 22.355], [0.309, 5.581, 23.835], [2.058, 1.625, 23.458], [10.361, 8.695, 16.969], [7.306, 4.218, 22.365], [5.58, 5.058, 19.478], [2.059, 6.878, 23.463], [9.049, 5.628, 21.883], [7.311, 8.026, 23.889], [9.047, 0.377, 21.872], [0.309, 8.023, 23.885], [5.11, 8.39, 17.279], [0.308, 4.215, 22.36], [7.272, 9.471, 20.209], [9.823, 3.978, 14.871], [1.893, 4.836, 17.79], [5.562, 8.347, 22.074], [7.022, 6.712, 15.383], [2.058, 5.627, 21.879], [9.141, 4.881, 18.11], [5.529, 8.729, 19.272], [7.306, 2.773, 23.887], [7.308, 9.464, 22.355], [9.055, 3.101, 22.071], [6.711, 1.879, 17.39], [9.058, 8.348, 22.071], [0.308, 9.463, 22.356], [7.303, 0.331, 23.829], [0.313, 4.344, 20.25], [5.192, 6.604, 16.032], [0.257, 9.491, 20.283], [9.054, 1.627, 23.457], [5.557, 3.101, 22.073], [2.016, 8.576, 19.65], [5.56, 5.63, 21.881], [10.459, 1.554, 19.793], [0.788, 6.992, 19.482], [5.299, 10.158, 16.191], [8.986, 8.576, 18.399], [3.81, 0.328, 23.828], [2.06, 3.098, 22.068], [0.309, 2.771, 23.88], [9.012, 10.388, 19.522], [5.556, 0.378, 21.869], [3.809, 8.022, 23.885], [4.932, 1.595, 16.254], [2.059, 8.348, 22.071], [7.172, 0.108, 16.248], [5.56, 6.877, 23.468], [5.599, 3.141, 18.533], [0.989, 1.232, 18.176], [5.556, 1.624, 23.458], [1.618, 9.49, 17.896], [6.452, 6.918, 19.415], [0.3, 0.33, 23.828], [9.289, 3.287, 19.352], [9.622, 9.247, 15.235], [2.102, 5.449, 19.66], [3.387, 7.053, 19.59], [0.026, 6.781, 16.504], [7.694, 2.817, 16.011], [7.305, 5.581, 23.845], [9.057, 6.878, 23.467], [3.805, 2.77, 23.887], [3.809, 4.214, 22.362], [2.056, 0.375, 21.875], [5.087, 4.778, 15.254], [3.808, 5.58, 23.837], [3.841, 9.558, 20.187], [1.248, 8.218, 11.336], [4.795, 5.523, 17.716], [3.811, 4.271, 20.236], [7.999, 1.663, 19.003], [1.772, 6.958, 11.457], [5.65, 3.186, 13.112], [7.924, 8.376, 14.01], [1.165, 0.987, 14.734], [3.07, 6.668, 11.137], [8.855, 6.64, 19.696], [3.613, 3.557, 16.483], [5.702, 9.239, 14.35], [0.709, 3.582, 12.959], [2.835, 1.896, 18.289], [4.383, 1.601, 19.898], [9.836, 0.232, 17.502], [7.16, 4.397, 14.26], [0.577, 3.913, 14.29], [9.33, 1.166, 15.167], [3.956, 7.377, 14.603]]}, "structure_after_r2SCAN": {"cell_angstrom": [10.5, 10.5, 29.0], "elements": "O O Si O O O O Si O O O Si O O O Si O Si Si O O O O O O O Si O Si Si O O O Si O O Si O Si O Si O O O O Si O O Si O Si O O O O Si O O Si O O Si Si O O Si Si O Si Si O O O Hf O Hf O Hf Hf Hf Hf Hf O O O O O Hf O O O O O O O Hf O Hf O Hf O Hf O O Hf O Hf O Hf O O O Hf O O O O Hf O O O O O Hf O Hf Hf O O O Hf O Hf O O O O Hf O Hf O O O O O O O O B O La O O La La O O O La O La B La O", "tags": "01110110011110011111010011011001010100000110011000001100011110110000110111122212122222121112121122212221112212111122212212121121121111112222212111111111111111111111", "positions_angstrom": [[8.967, 6.445, 8.153], [3.305, 1.974, 13.475], [1.657, 4.315, 11.799], [4.968, 6.999, 9.569], [9.405, 0.626, 8.04], [1.034, 5.85, 11.789], [8.983, 4.529, 10.089], [9.169, 3.607, 6.285], [5.308, 5.463, 5.326], [6.72, 4.874, 10.966], [8.089, 0.307, 13.044], [4.192, 8.751, 13.604], [7.316, 4.39, 19.81], [7.286, 8.563, 7.917], [1.901, 3.538, 7.566], [1.726, 9.729, 10.912], [8.545, 0.187, 10.45], [2.061, 4.351, 8.948], [9.7, 10.34, 9.414], [2.881, 9.571, 9.76], [4.008, 9.13, 7.406], [3.658, 4.701, 9.102], [6.119, 5.39, 7.758], [0.86, 5.498, 8.827], [5.787, 6.972, 11.968], [3.374, 10.005, 14.344], [3.455, 10.267, 8.402], [6.544, 2.738, 9.546], [4.48, 7.395, 11.09], [6.698, 5.622, 6.207], [3.082, 10.198, 5.244], [1.948, 0.063, 12.279], [2.336, 0.606, 7.578], [2.349, 0.692, 13.732], [7.866, 4.524, 5.859], [0.606, 0.095, 10.126], [9.377, 0.523, 6.413], [7.292, 7.122, 5.851], [1.704, 3.716, 5.964], [3.676, 7.601, 5.111], [1.979, 0.696, 5.983], [4.131, 8.77, 11.968], [8.166, 6.339, 12.654], [3.804, 6.419, 7.29], [4.608, 0.813, 8.924], [4.149, 2.938, 12.443], [6.183, 0.699, 11.137], [8.884, 2.026, 5.96], [8.414, 7.812, 8.828], [9.402, 3.874, 7.87], [4.685, 5.792, 8.482], [0.396, 0.261, 5.835], [1.625, 3.623, 10.319], [10.33, 2.847, 17.14], [2.661, 4.949, 5.401], [9.754, 5.168, 8.775], [0.123, 4.007, 5.602], [8.109, 2.554, 11.586], [7.722, 0.934, 11.625], [3.175, 4.255, 12.348], [7.752, 7.383, 10.245], [7.172, 8.71, 6.283], [7.627, 3.627, 10.447], [4.173, 2.333, 10.92], [8.358, 9.813, 5.914], [4.127, 9.036, 5.79], [3.829, 6.07, 5.708], [2.122, 2.226, 5.407], [7.206, 6.371, 11.383], [5.377, 1.653, 10.091], [5.762, 9.239, 5.617], [9.678, 8.757, 9.061], [1.436, 4.262, 14.86], [0.005, 4.874, 16.362], [5.394, 0.195, 18.077], [3.635, 9.527, 21.977], [0.134, 5.646, 23.457], [1.882, 1.69, 23.08], [10.3, 8.696, 16.704], [7.131, 4.283, 21.987], [5.4, 5.1, 19.138], [1.884, 6.943, 23.085], [8.873, 5.693, 21.505], [7.135, 8.091, 23.512], [8.871, 0.442, 21.494], [0.133, 8.088, 23.508], [4.942, 8.418, 16.992], [0.133, 4.28, 21.982], [7.114, 9.499, 19.846], [9.671, 3.951, 14.56], [1.717, 4.878, 17.435], [5.386, 8.412, 21.696], [6.912, 6.679, 15.249], [1.882, 5.692, 21.502], [8.984, 4.91, 17.752], [5.357, 8.758, 18.965], [7.131, 2.838, 23.51], [7.133, 9.529, 21.977], [8.88, 3.166, 21.693], [6.55, 1.929, 17.101], [8.882, 8.413, 21.693], [0.132, 9.528, 21.979], [7.128, 0.396, 23.451], [0.15, 4.426, 19.877], [5.034, 6.633, 15.759], [0.093, 9.525, 19.909], [8.879, 1.692, 23.079], [5.381, 3.166, 21.696], [1.867, 8.633, 19.311], [5.384, 5.695, 21.504], [10.342, 1.609, 19.424], [0.645, 7.074, 18.955], [5.178, 10.194, 15.944], [8.816, 8.611, 18.029], [3.634, 0.393, 23.45], [1.885, 3.163, 21.69], [0.133, 2.836, 23.503], [8.858, 10.422, 19.158], [5.38, 0.443, 21.492], [3.634, 8.087, 23.508], [4.814, 1.635, 15.958], [1.883, 8.413, 21.693], [7.067, 0.166, 15.996], [5.385, 6.942, 23.09], [5.431, 3.196, 18.218], [0.852, 1.282, 17.788], [5.381, 1.689, 23.08], [1.539, 9.546, 17.554], [6.279, 6.948, 19.042], [0.125, 0.395, 23.45], [9.143, 3.316, 18.996], [9.646, 9.314, 14.972], [1.932, 5.518, 19.28], [3.238, 7.114, 19.298], [-0.207, 6.812, 16.095], [7.582, 2.88, 15.786], [7.13, 5.646, 23.467], [8.882, 6.943, 23.089], [3.63, 2.835, 23.51], [3.633, 4.279, 21.984], [1.88, 0.44, 21.497], [4.937, 4.831, 14.944], [3.633, 5.645, 23.459], [3.663, 9.635, 19.835], [1.229, 8.218, 11.344], [4.557, 5.555, 17.4], [3.616, 4.325, 19.872], [7.858, 1.699, 18.681], [1.754, 6.954, 11.425], [5.632, 3.131, 12.938], [7.92, 8.342, 13.928], [1.201, 1.046, 14.79], [3.05, 6.677, 11.102], [8.671, 6.671, 19.296], [3.447, 3.574, 16.134], [5.668, 9.138, 14.184], [0.623, 3.478, 12.722], [2.68, 1.967, 17.955], [4.193, 1.664, 19.568], [9.708, 0.232, 17.203], [7.08, 4.445, 14.087], [0.433, 3.893, 14.014], [9.218, 1.221, 14.98], [3.766, 7.396, 14.331]]}, "run_times": ["melt and quench of 2 cells with the learned potential PET-MAD, 64 runs (164 atoms): 2,073 to 5,187 s each on 4 vCPUs (AMD EPYC, Intel Xeon).", "r²SCAN relaxation, 127 runs (164 atoms): 141 to 1,256 s each on 16 vCPUs (AMD EPYC, Intel Xeon).", "HSE06 single point, 4 runs (164 atoms): 614 to 1,033 s each on 16 vCPUs (Intel Xeon)."]}